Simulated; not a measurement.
{"formula": "Y6Zn2Sb", "space_group": "Immm", "property": "Bader charges", "method": {"name": "r²SCAN, with Bader's analysis of the density", "program": "our DFT code", "known_error": "In our tests on over 100 crystals, our DFT code's and VASP's mean charges of an element differed by 0.01 e in the median, and by about 0.3 e at most, in perchlorates, where our DFT code's match a calculation with all the electrons."}, "notes": ["Sites are numbered by element in the order of the structure's list, and are given only where an element's atoms differ by 0.05 e or more.", "A Bader charge is not an oxidation state: in a salt it's usually smaller, and in an alloy it also counts how the atoms share the space.", "Our own script averages the atoms' charges, and gives any maximum of the density on a bond between two like atoms of a non-metal or metalloid to those atoms.", "Electrons between the atoms, as in an electride, count as an atom's unless the density has a maximum there.", "The values leave out spin–orbit coupling."], "structure": {"cell": {"a": 9.663, "b": 9.361, "c": 10.966}, "sites": [["Y", "8l", 0, 0.1953, 0.18], ["Y", "8m", 0.2999, 0, 0.2234], ["Y", "8n", 0.3123, 0.2917, 0], ["Zn", "4e", 0.141, 0, 0], ["Zn", "4i", 0, 0, 0.383], ["Sb", "2b", 0, 0.5, 0.5], ["Sb", "2d", 0.5, 0, 0.5]], "relaxed_in": "r²SCAN", "starting_structure": "a calculated one from the Alexandria database"}, "values": {"mean_charges_e": {"Y": 1.09, "Zn": -2.15, "Sb": -2.22}, "charges_of_unlike_sites_e": {"Y1": 1.09, "Y2": 0.87, "Y3": 1.3, "Zn1": -2.12, "Zn2": -2.17}, "mean_basin_volumes_Å3": {"Y": 23.0, "Zn": 31.8, "Sb": 46.4}}, "ground_state": {"method": "r²SCAN", "program": "our DFT code", "energy_above_hull_meV_per_atom": 88, "magnetic_order": "none"}, "run_times": {"this_property": ["Our DFT code, r²SCAN single point with Bader charges (18 atoms, 192 k-points): 29 s on 16 vCPUs (Intel Xeon)."]}}